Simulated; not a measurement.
{"step": "MoCpN(CO)* → MoCpN* + CO*", "abbreviations": {"Cp": "cyclopentadienyl, C5H5"}, "face": "Mo(110)", "about": "Part of a network of reactions for the thermal atomic layer deposition of Mo on itself. The slab was cut from the crystal at rev-vdW-DF2's lattice (a = 3.149 Å), and is 6.7 Å thick, with its lowest 50% of atoms held. In rev-vdW-DF2's tests of this slab with Cl, CO and an adatom, a finer k-mesh than the energies' moved an energy of adsorption by up to 0.03 eV (1.5%), a wider cell (where the site was the same) by 0.02 eV (0.8%), and more held layers by 0.02 eV (0.9%), where the percentages are of those energies' mean size. ", "method": "Plane-wave PAW DFT in our DFT code. rev-vdW-DF2 made the structures and vibrations, from starts that learned potentials proposed, and r²SCAN+rVV10, optB88-vdW and RPBE are single points on those structures. optB88-vdW is close kin to rev-vdW-DF2, so their agreement shows little, and RPBE has no dispersion, so it binds large fragments too weakly. A star marks what is adsorbed. Each fragment is alone in its cell on a clean face, where a film that grows is crowded and rough. Energies are electronic, with no zero-point energy unless they say so. The slab is Mo64, with its lowest 32 atoms held, in a cell of 1.12 nm² by 25 Å, with a dipole correction. Its k-mesh is 2×2 shifted for structures and 3×3 for energies, which are extrapolated from a Gaussian smearing of 0.2 eV. Each energy had a search for lower electronic states. rev-vdW-DF2's also tested for a magnet, and the other methods have spin only where it found one. Wavenumbers are with the slab held still, so by the reduced mass the stretch of a bond to one of its atoms is too low, by up to about half where that atom is much the lighter. Reactants and products are each at their lowest found, and apart, from runs that aren't among those timed here. Atoms count as bonded within 1.22 times the sum of their covalent radii plus 0.1 Å, and hollows of different stacking aren't told apart.", "search": "The learned potential PET-MAD began 18 scans and 40 guesses with the bonds half made, and refined the lowest, which it also tried at 24 other places. Another learned potential climbed from 32 copies of the lowest tops. DFT tried 3 of the lowest paths, and a lower one may exist. Moves between sites and conformers are taken to be faster than the step. One calculator jumped between all these structures, which is the likely cause of any warning on its trajectory's energy.", "known_errors": ["Against 15 barriers of small molecules on Ru, Rh, Ir and NiAl, derived from measurements (three are those of functionals that match molecular beams, one of them RPBE), the mean absolute error was 0.41 eV (46% of the mean size) in rev-vdW-DF2, 0.50 (55%) in r²SCAN+rVV10, 0.35 (39%) in optB88-vdW and 0.16 (18%) in RPBE. On average rev-vdW-DF2 put the 7 from the gas 0.56 eV (77%) too low, the 5 splittings on the surface 0.29 eV (31%) too low and the 3 recombinations 0.28 eV (22%) too high. In rev-vdW-DF2, 29 differences between them of over 0.2 eV (0.87 on average) were 58% off, and 86% had the right sign. So rev-vdW-DF2 missed our pass mark (0.2 eV and 25%, with differences under 50% off and 85% right in sign). RPBE met it. Trends between faces are barely tested. No measured case had a halogen, a precursor or a large ligand, or was on Mo or a silicide.", "In all 26 whole reactions that were checked against tabulated enthalpies (of metal halides, carbonyls and RuO₄), all four methods put the way from the gaseous precursor to the film too far uphill, by a mean 1.6 to 1.9 eV a molecule (47% to 57% of the mean size). Their spread doesn't show this error, and how it's shared among the steps is unknown.", "A random 162 steps were searched again on PET-MAD alone, about three times as hard and from another seed. In rev-vdW-DF2 its top was over 0.1 eV lower (about 14% of a typical barrier) in 24, and that much higher in 11. Only 10 of the lower ones were converged saddles that lead to the products, and those were at most 0.5 eV lower.", "As a test of the program alone, VASP made r²SCAN+rVV10 single points on the same structures for 1099 steps of smaller fragments without spin. Its barriers differed from our DFT code's by a mean 0.004 eV (0.6% of their mean size), and by at most 0.03."], "outcome": "The top is a saddle that was converged on DFT's forces, with a negative curvature along its mode. DFT relaxations from its two sides gave the structures before and after it. Those could stop at 0.05 eV/Å, so either may be a shelf and no true minimum.", "top_above_the_reactants_eV": {"rev-vdW-DF2": 0.82, "r²SCAN+rVV10": 0.92, "optB88-vdW": 0.75, "RPBE": 0.61, "range": "0.31 eV, 40% of their mean size (0.17 eV without RPBE)"}, "reaction_energy_eV": {"rev-vdW-DF2": 0.7, "r²SCAN+rVV10": 0.72, "optB88-vdW": 0.74, "RPBE": 0.97, "range": "0.27 eV, 35% of their mean size (0.04 eV without RPBE)", "signs": "agree"}, "rates": {"about": "By transition-state theory, at kT/h over the highest in free energy of the top and the two sides, with no tunnelling, diffusion or count of equivalent paths. Where two fragments meet, a constant is per site, and is to be multiplied by both coverages. The adsorbate's atoms vibrate harmonically on a rigid slab, with imaginary modes and those under 50 cm⁻¹ raised to that, which understates the entropy of what is loosely bound.", "°C": [200, 300, 400], "forward": {"rev-vdW-DF2_zero_point_change_to_the_top_eV": 0.0, "rev-vdW-DF2_prefactor_over_the_top_at_300_°C_per_s": "1.6e+13", "log10_rate_constant_per_s": {"rev-vdW-DF2": [4.5, 6.0, 7.1], "r²SCAN+rVV10": [3.4, 5.2, 6.4], "optB88-vdW": [5.2, 6.7, 7.7], "RPBE": [4.1, 5.8, 7.0], "range": [1.8, 1.5, 1.3], "range_without_RPBE": [1.8, 1.5, 1.3]}}, "backward": {"rev-vdW-DF2_zero_point_change_to_the_top_eV": 0.13, "rev-vdW-DF2_prefactor_over_the_top_at_300_°C_per_s": "1.4e+13", "log10_rate_constant_per_s": {"rev-vdW-DF2": [10.5, 11.0, 11.3], "r²SCAN+rVV10": [9.7, 10.3, 10.7], "optB88-vdW": [11.7, 11.9, 12.1], "RPBE": [13.0, 13.1, 13.1], "range": [3.3, 2.8, 2.4], "range_without_RPBE": [2.0, 1.6, 1.4]}}}, "in_rev-vdW-DF2": {"apart": {"MoCpN(CO)*": "Mo to 4 Mo; C to 3 Mo; O to 2 Mo; N to 3 Mo", "MoCpN*": "Mo to 4 Mo; C to 1 Mo (×2); C to 3 Mo; H to 1 Mo; N to 3 Mo", "CO*": "C to 2 Mo; O to 1 Mo"}, "along_the_path": {"before": {"eV_against_the_top_on_the_structures_mesh": -0.8, "parting_Mo1–C12_Å": 2.05, "bonded": "Mo to 4 Mo; C to 3 Mo; O to 2 Mo; N to 3 Mo"}, "top": {"eV_against_the_top_on_the_structures_mesh": 0.0, "parting_Mo1–C12_Å": 2.83, "bonded": "Mo to 4 Mo; C to 2 Mo; N to 3 Mo"}, "after": {"eV_against_the_top_on_the_structures_mesh": -0.13, "parting_Mo1–C12_Å": 3.48, "bonded": "Mo to 4 Mo; C to 1 Mo; N to 3 Mo"}}, "at_the_top": {"bonds_to_the_slab_Å": {"Mo1–Mo(s)": [2.58, 2.6, 2.88, 3.01], "C12–Mo(s)": [2.03, 2.67], "N14–Mo(s)": [2.03, 2.09, 2.11]}, "own_bonds_Å": {"Mo1–C2": 2.37, "Mo1–C4": 2.35, "C2–C4": 1.42, "Mo1–C6": 2.35, "C4–C6": 1.43, "Mo1–C8": 2.36, "C6–C8": 1.42, "Mo1–C10": 2.36, "C2–C10": 1.43, "C8–C10": 1.43, "C12–O13": 1.19, "Mo1–N14": 2.05}, "bader_charge_e": -1.43, "bader_charges_e": {"Mo1": 0.86, "C2": -0.14, "C4": -0.14, "C6": -0.13, "C8": -0.12, "C10": -0.13, "C12": 0.43, "O13": -1.13, "N14": -1.28}, "work_function_eV": {"clean": 4.84, "with_it": 4.45}, "d_band_centre_of_the_bonded_atoms_when_clean_eV": -0.21, "largest_move_of_a_slab_atom_Å": 0.19, "wavenumbers_cm-1": "47i 55 57 64 98 128 147 160 314 318 324 333 344 360 394 501 549 580 583 781 795 802 815 822 872 883 992 1001 1045 1050 1105 1245 1343 1348 1407 1414 1725 3131 3136 3144 3148 3157", "structure_Å": "Mo1 0.00 0.00 2.02; C2 1.12 1.56 3.40; H3 1.60 2.46 3.02; C4 -0.22 1.44 3.87; H5 -0.97 2.23 3.85; C6 -0.41 0.11 4.33; H7 -1.34 -0.30 4.71; C8 0.81 -0.60 4.15; H9 0.97 -1.65 4.37; C10 1.76 0.29 3.57; H11 2.79 0.05 3.32; C12 -2.70 0.80 1.86; O13 -3.26 0.52 2.87; N14 0.29 -1.90 1.30; Mo(s) -1.06 -1.09 -0.06; Mo(s) -1.83 1.49 0.16; Mo(s) 1.85 -1.12 0.11; Mo(s) 0.90 1.46 0.07; Mo(s) -4.53 1.50 0.04; Mo(s) 0.06 -3.55 0.15"}}, "notes": ["In RPBE the top lies below the reactants or the products, so the barrier is only the rise to the higher of those."], "run_times": ["a search for a fragment's poses with the learned potential PET-MAD (78 atoms): 654 s on 16 vCPUs (AMD EPYC).", "a search for a step's saddles with the learned potential PET-MAD (78 atoms): 1,378 s on 16 vCPUs (AMD EPYC).", "rev-vdW-DF2 search for a saddle and its ends in our DFT code, with the learned potential PET-MAD choosing the steps, 2 runs (78 atoms): 770 to 2,878 s each on 16 vCPUs (AMD EPYC).", "rev-vdW-DF2 relaxation of a slab in our DFT code (64 atoms): 29 s on 16 vCPUs (AMD EPYC).", "rev-vdW-DF2 single point on a slab in our DFT code, with a search for lower electronic states, 3 runs (64 to 78 atoms): 20 to 460 s each on 16 vCPUs (AMD EPYC).", "r²SCAN+rVV10 single point on a slab in our DFT code, with a search for lower electronic states, 2 runs (64 to 78 atoms): 166 to 221 s each on 16 vCPUs (AMD EPYC).", "optB88-vdW single point on a slab in our DFT code, with a search for lower electronic states, 2 runs (64 to 78 atoms): 41 to 245 s each on 16 vCPUs (AMD EPYC, Intel Xeon).", "RPBE single point on a slab in our DFT code, with a search for lower electronic states, 2 runs (64 to 78 atoms): 45 to 69 s each on 16 vCPUs (AMD EPYC).", "searches for saddles and their ends with a learned potential, and not DFT (78 atoms): 46 s on one shared H100.", "rev-vdW-DF2 force constants of an adsorbate by finite differences in our DFT code, 3 runs (78 atoms): 560 to 871 s each on 16 vCPUs (AMD EPYC)."]}